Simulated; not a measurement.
{"stack": "SiO₂ on stretched Si(001)", "model": "The clean cell has 208 atoms and is 11.1 × 11.1 Å in the plane. It repeats 18 Å of Si and 12 Å of amorphous SiO₂, with no vacuum. In the plane the Si is stretched by 1.5% from r²SCAN's lattice constant (a = 5.444 Å), and the oxide with it. The film is one small, fully bonded network of about 2.1 g/cm³, which stands in for the glass. The channel's atoms with one, two and three bonds to O number 2, 5 and 2 at interface 1, and 2, 5 and 0 at interface 2. The cell has the bonds of a model of SiO₂ on Si(001). That is one of 48 networks that were annealed by switching bonds under a model of springs, with six H atoms on chosen sorts of site. The learned potential PET-MAD relaxed the lowest, and r²SCAN chose among eight for a low energy, a clean gap, a small field in the channel and a usual density. The cell was aged until 47 anneals and pushes with PET-MAD proposed nothing that r²SCAN put 0.01 eV lower. r²SCAN then relaxed its atoms and its period. A real interface has many local structures, and this is only one. The disorder of so small a cell leaves a built-in field of about 0.5 V/nm in the film, in HSE06, which shifts its levels with depth.", "method": "Plane-wave PAW DFT, with waves that fade out about a cutoff of 510 eV and end at 561, the one k-point (¼, ¼, ¼) and 0.01 eV of Gaussian smearing. The meta-GGA r²SCAN and the screened hybrid HSE06 each relaxed all the atoms, at a fixed lattice. A layer's band edges are calculated apart, in the same functional on a k-mesh, and lined up by the potential at its inner atoms. They are the bulk material's, and lack a thin layer's confinement, though a monolayer's are those of the lone sheet. A crystal's have r²SCAN's shift from spin–orbit coupling, which nothing else has, and a glass's lie in the tails of its bands. The edges of Si are its own crystal's, with the stack's lattice, over the whole zone and with r²SCAN's shift from spin–orbit coupling. The edges of amorphous SiO₂ are the mean highest filled and lowest empty levels of 6 bulk cells of about 110 atoms, less any on an atom that lacks a bond. They lie in its bands' tails, lack spin–orbit coupling, and in HSE06 scatter by 0.03 and 0.02 eV. Learned potentials quenched those cells, which were picked from more for a low energy and a wide gap, and DFT relaxed them.", "known_errors": "Against 36 measured valence offsets at insulators, HSE06 was 0.73 eV off on average (36% of their size), mostly too low. That missed our marks, but beat predicting no change between like cases. Against 21 measured barriers for electrons, counted from either edge of the channel, HSE06 was 0.62 eV off on average (19% of their size). That missed our marks, but beat predicting no change between like cases. Laboratories differ by over 1 eV on several of these pairs, and many samples have an interlayer that these stacks lack. So small an interface with a glass has a dipole of its own: over the unstrained models of SiO₂ on Si(001), HSE06's barrier for holes runs from 3.4 to 4.1 eV, a range of 18%. G₀W₀'s edges aren't shown to be better than the hybrids'. It has no vertex terms or vibrations, its gap of Si is 1.41 eV, or 26% over the 1.12 measured at room temperature, and a start from r²SCAN made seven crystals' gaps 6 to 15% narrower.", "band_offsets": [{"at": "interface 1, stretched Si(001) under SiO₂", "from": "Si", "into": "amorphous SiO₂", "barrier for holes, eV": {"HSE06": 3.52, "HISS": 4.03, "TASK": 3.34, "r²SCAN": 2.94}, "barrier for electrons, eV": {"HSE06": 3.08, "HISS": 3.37, "TASK": 4.43, "r²SCAN": 2.92}}, {"at": "interface 2, stretched Si(001) under SiO₂", "from": "Si", "into": "amorphous SiO₂", "barrier for holes, eV": {"HSE06": 4.28, "HISS": 4.78, "TASK": 4.05, "r²SCAN": 3.68}, "barrier for electrons, eV": {"HSE06": 2.32, "HISS": 2.62, "TASK": 3.72, "r²SCAN": 2.18}}], "layers": [{"material": "Si", "heights_angstrom": [0.0, 17.6], "bulk_gap_eV": {"HSE06": 0.88, "HISS": 1.14, "TASK": 0.73, "r²SCAN": 0.51}, "the edges' shifts by G₀W₀ from HSE06, in the bulk crystal, eV": {"valence": -0.55, "conduction": -0.27}, "HSE06's slope of an electron's energy along z, eV/nm, by a fit that is drawn towards zero where the sites scatter": 0.02}, {"material": "amorphous SiO₂", "heights_angstrom": [17.6, 29.7], "bulk_gap_eV": {"HSE06": 7.47, "HISS": 8.54, "TASK": 8.5, "r²SCAN": 6.36}, "HSE06's slope of an electron's energy along z, eV/nm, by a fit that is drawn towards zero where the sites scatter": -0.66}], "this_cell's_own_gap_at_its_k_point_eV": {"HSE06": 1.64, "HISS": 1.94, "TASK": 1.53, "r²SCAN": 1.23}, "structure_in_HSE06": {"lattice_angstrom": [[11.052, 0.0, 0.0], [0.0, 11.052, 0.0], [0.581, 0.15, 29.684]], "symbols": ["Si", "Si", "Si", "Si", "Si", "Si", "Si", "Si", "Si", "Si", "Si", "Si", "Si", "Si", "Si", "Si", "Si", "Si", "Si", "Si", "Si", "Si", "Si", "Si", "Si", "Si", "Si", "Si", "Si", "Si", "Si", "Si", "Si", "Si", "Si", "Si", "Si", "Si", "Si", "Si", "Si", "Si", "Si", "Si", "Si", "Si", "Si", "Si", "Si", "Si", "Si", "Si", "Si", "Si", "Si", "Si", "Si", "Si", "Si", "Si", "Si", "Si", "Si", "Si", "Si", "Si", "Si", "Si", "Si", "Si", "Si", "Si", "Si", "Si", "Si", "Si", "Si", "Si", "Si", "Si", "Si", "Si", "Si", "Si", "Si", "Si", "Si", "Si", "Si", "Si", "Si", "Si", "Si", "Si", "Si", "Si", "Si", "Si", "Si", "Si", "Si", "Si", "Si", "Si", "Si", "H", "O", "O", "H", "H", "H", "Si", "H", "O", "H", "Si", "Si", "Si", "Si", "Si", "Si", "Si", "Si", "Si", "Si", "Si", "Si", "Si", "Si", "Si", "Si", "Si", "Si", "Si", "Si", "Si", "Si", "Si", "Si", "Si", "Si", "Si", "O", "O", "O", "O", "O", "O", "O", "O", "O", "O", "O", "O", "O", "O", "O", "O", "O", "O", "O", "O", "O", "O", "O", "O", "O", "O", "O", "O", "O", "O", "O", "O", "O", "O", "O", "O", "O", "O", "O", "O", "O", "O", "O", "O", "O", "O", "O", "O", "O", "O", "O", "O", "O", "O", "O", "O", "O", "O", "O", "O", "O", "O", "O", "O", "O", "O"], "positions_angstrom": [[1.32, 1.27, 0.72], [4.47, 4.18, 0.66], [1.71, 7.21, 0.63], [3.99, 9.44, 0.65], [7.36, 1.6, 0.79], [9.57, 3.81, 0.87], [7.6, 7.5, 0.79], [9.31, 9.25, 0.74], [0.06, 2.64, 2.16], [2.87, 0.01, 1.99], [0.1, 8.33, 1.97], [2.89, 5.51, 1.86], [5.76, 2.81, 2.06], [8.43, 11.01, 2.08], [5.68, 8.33, 1.94], [8.45, 5.6, 1.98], [1.52, 4.14, 3.3], [4.29, 1.4, 3.31], [1.48, 9.7, 3.35], [4.31, 6.87, 3.26], [7.09, 4.23, 3.39], [9.78, 1.28, 3.49], [6.96, 9.71, 3.38], [9.87, 6.89, 3.36], [0.15, 11.01, 4.78], [2.91, 2.77, 4.66], [0.18, 5.51, 4.7], [2.91, 8.27, 4.61], [5.63, 0.04, 4.72], [8.43, 2.77, 4.72], [5.65, 5.55, 4.7], [8.41, 8.29, 4.65], [1.53, 1.39, 6.04], [4.28, 4.15, 6.02], [1.55, 6.91, 6.01], [4.25, 9.66, 6.01], [7.03, 1.41, 6.05], [9.83, 4.13, 6.04], [7.04, 6.93, 6.03], [9.78, 9.64, 6.06], [0.15, 2.76, 7.39], [2.89, 11.05, 7.37], [11.19, 8.26, 7.36], [2.91, 5.53, 7.38], [5.65, 2.79, 7.38], [8.41, 11.06, 7.38], [5.65, 8.31, 7.37], [8.43, 5.52, 7.35], [1.53, 4.14, 8.72], [4.27, 1.39, 8.69], [1.5, 9.66, 8.7], [4.29, 6.92, 8.73], [7.05, 4.15, 8.71], [9.8, 1.38, 8.74], [7.02, 9.69, 8.72], [9.82, 6.88, 8.7], [11.19, 11.03, 10.06], [2.92, 2.76, 10.06], [11.19, 5.51, 10.05], [2.88, 8.31, 10.06], [5.63, 11.09, 10.05], [8.41, 2.77, 10.08], [5.68, 5.53, 10.06], [8.42, 8.27, 10.01], [1.54, 1.37, 11.39], [4.31, 4.15, 11.4], [1.52, 6.88, 11.39], [4.25, 9.73, 11.39], [6.98, 1.42, 11.41], [9.82, 4.15, 11.41], [7.06, 6.92, 11.4], [9.77, 9.63, 11.36], [11.22, 2.75, 12.7], [2.89, 11.08, 12.81], [11.13, 8.21, 12.69], [2.95, 5.53, 12.73], [5.65, 2.81, 12.84], [8.34, 11.0, 12.65], [5.65, 8.34, 12.66], [8.44, 5.54, 12.78], [1.58, 4.12, 14.04], [4.27, 1.44, 14.22], [1.45, 9.58, 13.99], [4.33, 6.99, 14.03], [7.07, 4.22, 14.18], [9.75, 1.33, 13.89], [6.98, 9.67, 14.07], [9.81, 6.89, 14.17], [11.03, 10.91, 15.21], [3.08, 3.03, 15.57], [11.27, 5.46, 15.4], [2.86, 8.28, 15.36], [5.67, 11.07, 15.49], [8.52, 2.71, 15.33], [5.82, 5.84, 15.47], [8.36, 8.31, 15.45], [0.82, 2.04, 17.04], [4.25, 4.71, 16.68], [1.81, 6.64, 16.71], [4.1, 9.75, 16.69], [7.39, 1.17, 16.71], [10.27, 3.69, 16.57], [7.01, 7.23, 17.05], [9.51, 9.9, 16.69], [5.49, 8.66, 18.17], [3.2, 10.68, 17.43], [1.03, 0.88, 15.94], [2.34, 2.64, 17.03], [9.85, 4.08, 17.93], [7.31, 7.25, -0.64], [1.9, 2.2, -0.25], [2.24, 9.49, 26.13], [2.9, 10.63, 25.49], [1.66, 2.91, 22.88], [2.09, 3.38, 23.6], [9.16, 5.24, 26.75], [4.7, 7.78, 20.93], [8.78, 7.31, 24.46], [4.02, 5.18, 24.41], [6.25, 0.24, 28.21], [0.71, 8.1, 23.69], [8.76, 0.24, 21.4], [6.4, 3.46, 18.64], [1.9, 3.36, 21.35], [8.08, 6.1, 18.91], [2.44, 6.13, 22.05], [4.84, 2.33, 21.0], [6.18, 5.48, 27.81], [11.28, 10.9, 28.24], [4.7, 7.73, 26.15], [10.73, 7.79, 18.72], [6.3, 3.53, 23.37], [4.68, 2.86, 27.73], [11.1, 9.57, 21.17], [5.8, 10.53, 20.5], [10.38, 2.28, 26.36], [7.14, 6.18, 21.97], [11.12, 1.24, 19.97], [0.62, 5.58, 28.3], [7.05, 9.68, 25.66], [8.22, 1.24, 24.28], [2.1, 3.63, 26.35], [5.63, 8.9, 25.47], [8.46, 11.07, 17.21], [0.81, 9.24, 22.55], [10.37, 6.07, 27.46], [1.4, 6.76, 23.1], [2.8, 4.33, 25.07], [8.85, 0.98, 22.82], [9.48, 1.52, 25.26], [3.39, 8.49, 26.74], [7.63, 4.54, 18.66], [7.91, 7.02, 23.13], [1.04, 0.33, 29.54], [7.33, 0.95, 29.18], [11.11, 4.5, 29.36], [3.36, 2.9, 20.79], [5.34, 2.54, 22.52], [8.15, 8.52, 25.37], [1.44, 6.78, 29.01], [5.21, 10.35, 29.03], [0.82, 2.75, 25.89], [7.35, 10.97, 24.7], [4.21, 6.64, 25.06], [9.59, 3.66, 26.72], [1.76, 4.98, 21.14], [5.55, 6.87, 27.24], [3.58, 5.33, 22.87], [7.22, 10.99, 21.1], [7.03, 10.33, 27.16], [6.86, 2.06, 17.97], [4.84, 0.77, 20.56], [9.53, 1.18, 20.32], [6.1, 9.95, 19.01], [5.9, 5.4, 29.41], [10.24, 7.78, 24.02], [0.75, 2.58, 20.54], [3.23, 2.7, 27.03], [9.54, 9.88, 21.46], [5.39, 4.35, 24.43], [5.46, 4.17, 27.15], [7.32, 2.58, 24.21], [3.18, 7.34, 21.25], [9.03, 2.89, 29.98], [10.17, 9.89, 28.86], [7.77, 5.38, 27.57], [4.49, 3.19, 29.3], [5.94, 3.14, 20.14], [10.61, 1.16, 27.53], [1.02, 7.28, 17.99], [9.65, 6.56, 18.73], [0.71, 10.91, 20.53], [7.06, 4.63, 22.44], [8.9, 5.93, 25.31], [1.44, 8.62, 25.02], [10.12, 9.11, 17.99], [11.38, 1.28, 18.38], [5.67, 6.82, 21.79], [1.2, 10.07, 27.24], [4.9, 7.64, 19.33], [7.83, 6.35, 20.5], [5.45, 1.46, 27.49], [5.09, 4.06, 17.92], [11.16, 8.27, 20.2], [3.44, 8.46, 29.87], [5.05, 9.33, 21.32], [1.67, 4.82, 27.34], [3.04, 5.68, 17.23]]}, "run_times": ["r²SCAN relaxation (208 atoms): 33 s on 16 vCPUs (AMD EPYC).", "r²SCAN single point with a search for lower states in the DFT code (208 atoms): 78 s on 16 vCPUs (AMD EPYC).", "HSE06 relaxation (208 atoms): 215 s on 16 vCPUs (AMD EPYC).", "HSE06 single point with a search for lower states in the DFT code (208 atoms): 25 s on one H200.", "HISS single point with a search for lower states in the DFT code (208 atoms): 53 s on one H200.", "TASK single point with a search for lower states in the DFT code (208 atoms): 73 s on 16 vCPUs (AMD EPYC)."]}